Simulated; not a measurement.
{"formula": "Mn2CrGa", "space_group": "P4/mmm", "property": "electric field gradients and quadrupole couplings", "method": {"name": "r²SCAN", "program": "dft", "known_error": "In our tests on 74 crystals, none a known magnet or with a U, 83 quadrupole couplings lay typically 10% from the measured ones, but small ones can be far off, and in four salts with nearly degenerate d orbitals Fe's Mössbauer splittings were mostly 1.6 to 3 times too large."}, "notes": ["The gradients are for atoms at rest. Vzz is the tensor's principal value of largest size. A coupling is the size of eQVzz/h, for the isotope's tabulated quadrupole moment Q (Stone, IAEA, INDC(NDS)-0833, 2021).", "The gradients are those of the magnetic state, whose order, uneven filling of the orbitals or slight distortion can give a site a gradient or an asymmetry that the structure's symmetry forbids. Where it makes a site's atoms differ, the largest is given. An NQR line leaves out the hyperfine field of that order, which would split it.", "The remaining notes are on the crystal's structure and ground state.", "r²SCAN puts the magnetic metals Cr, Fe and Co too low in energy beside many of their compounds, so one that has been made can seem unstable, most of all where that element is among its competing phases.", "r²SCAN can give a metal moments that are too large, or that the real one lacks, and can choose the wrong order.", "r²SCAN's large moments on Mn made several metals' volumes over 5% too large in our tests."], "caution": "Some of these results are doubtful; see the notes after them.", "values": {"sites": {"Mn": {"Vzz_1e21_V_per_m2": -2.74, "asymmetry": 0.21, "isotope": "55Mn", "quadrupole_coupling_size_MHz": 21.8, "highest_NQR_line_MHz": 6.49}, "Cr": {"Vzz_1e21_V_per_m2": -0.93, "asymmetry": 0.0, "isotope": "53Cr", "quadrupole_coupling_size_MHz": 3.37, "highest_NQR_line_MHz": 1.68}, "Ga": {"Vzz_1e21_V_per_m2": 2.02, "asymmetry": 0.0, "Vzz_axis": "along c", "isotope": "69Ga", "quadrupole_coupling_size_MHz": 8.36, "highest_NQR_line_MHz": 4.18}}}, "structure": {"cell": {"a": 4.161, "c": 3.347}, "sites": [["Mn", "2e", 0, 0.5, 0.5], ["Cr", "1a", 0, 0, 0], ["Ga", "1c", 0.5, 0.5, 0]], "relaxed_in": "r²SCAN", "starting_structure": "a calculated one from the Alexandria database"}, "ground_state": {"method": "r²SCAN", "program": "dft", "energy_above_hull_meV_per_atom": 38, "magnetic_order": "ferrimagnetic"}, "notes_on_the_results": {"notes": ["By Löwdin's projections, Ga's p orbital along the axis of Vzz holds 0.88 electrons, and the two across it 1.04 each on average. These counts move charge from anions to cations, so they compare only between sites with like neighbours, and to about 0.03 electron. In our tests an imbalance of under 0.2 electron followed the gradient poorly.", "At Mn and Cr, a coarser mesh of k-points may change the gradient by up to a quarter, or by 0.04 × 10²¹ V/m² where it is small.", "The remaining notes are on the crystal's structure and ground state.", "The crystal lies 38 meV per atom above another structure of this formula, one built by analogy with a form of Mn₂CrAl, in space group Fm-3m."]}, "run_times": {"this_property": ["r²SCAN single point with electric field gradients, 2 runs (4 atoms, spin-polarised): 29 s (6,664 k-points) and 78 s (16,606 k-points) on 16 vCPUs (Intel Xeon).", "r²SCAN single point (4 atoms, 3,388 k-points, spin-polarised): 81 s on 4 vCPUs (Intel Xeon).", "Together these used 34 vCPU-minutes."]}}